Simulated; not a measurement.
{"fragment": "H", "formula": "H", "covered_by": "Si*, 18 in the cell, or 15.4 a nm²", "face": "CoSi(100)", "about": "Part of a network of reactions for the thermal atomic layer deposition of CoSi on itself. The slab was cut from the crystal at rev-vdW-DF2's lattice (a = 4.419 Å), and is 7.5 Å thick, with its lowest 50% of atoms held and Co and Si outermost. In rev-vdW-DF2 it had the lowest surface energy, by only 1 to 3%, of 29 endings of 6 low-index faces that aren't polar, each in its smallest cell, at chemical potentials midway between those of the film's equilibria with its two neighbouring solids. In rev-vdW-DF2's tests of this slab with Cl, CO and an adatom, a finer k-mesh than the energies' moved an energy of adsorption by up to 0.008 eV (0.5%), a wider cell (where the site was the same) by 0.005 eV (0.3%), and more held layers by 0.01 eV (0.7%), where the percentages are of those energies' mean size. The clean slab has no moment in rev-vdW-DF2, but r²SCAN+rVV10 has a magnetic state that is 20 meV an atom lower, which isn't used.", "method": "Plane-wave PAW DFT in our DFT code. rev-vdW-DF2 made the structures and vibrations, from starts that learned potentials proposed, and r²SCAN+rVV10, optB88-vdW and RPBE are single points on those structures. optB88-vdW is close kin to rev-vdW-DF2, so their agreement shows little. RPBE has no dispersion, so it binds large fragments too weakly, to the slab and to each other. A star marks what is adsorbed. Energies are electronic, with no zero-point energy unless they say so. PET-MAD ran with D3 dispersion. The slab is Co48Si48, with its lowest 48 atoms held, in a cell of 1.17 nm² by 25 Å, with a dipole correction. Its k-mesh is 2×2 shifted for structures and 3×3 for energies, which are extrapolated from a Gaussian smearing of 0.2 eV. Each energy had a search for lower electronic states. rev-vdW-DF2's also tested for a magnet, and the other methods have spin only where it found one. In a bond or a structure the slab's atoms are marked (s) and the layer's (l), and z is from the slab's highest atom under the layer alone. Atoms count as bonded within 1.22 times the sum of their covalent radii plus 0.1 Å, and hollows of different stacking aren't told apart. Wavenumbers are with the slab held still, so by the reduced mass the stretch of a bond to one of its atoms is too low, by up to about half where that atom is much the lighter. The layer is held still too, so the stretch of a heavy atom's bond to one of its light atoms can be several times too low. The layer serves as the surface. Its atoms stay near their places in the lowest arrangement found in which all touch the slab, and none of the slab's moves by over about 1.8 Å. Each energy is taken against that layer alone. Whatever the equation names is added to the whole layer. Whether such a layer would form, or last at a process's temperature, isn't tested here.", "the_layer_alone_in_rev-vdW-DF2": {"copies_by_their_bonds": {"Si to 1 Co and 1 Si": 10, "Si to 1 Co and 2 Si": 2, "Si to 2 Co and 2 Si": 2, "Si to 2 Co and 3 Si": 2, "Si to 2 Co and 1 Si": 1, "Si to 1 Co": 1}, "contacts_of_bonding_length_between_copies": {"Si–Si": 27}}, "known_errors": ["Against 9 binding energies of H, O and small molecules on Ru, Rh and Ir, derived from measurements, the mean absolute error was 0.33 eV (29% of the mean size) in rev-vdW-DF2, 0.49 (43%) in r²SCAN+rVV10, 0.33 (29%) in optB88-vdW and 0.29 (25%) in RPBE. In rev-vdW-DF2, all of them were too strong. RPBE's error is mostly that of NH₃ and two alkanes, which it binds too weakly or not at all. In rev-vdW-DF2, 7 differences between them of over 0.2 eV (0.61 on average) were 25% off, and 100% had the right sign. So rev-vdW-DF2 missed our pass mark (0.2 eV and 25%, with differences under 50% off and 85% right in sign). Trends between faces are barely tested. No measured case had a halogen, a precursor or a large ligand, or was on Mo or a compound.", "That check is of clean faces. Among spectators only two values were checked, water's binding among O on Ru and CO's barrier to burning among O on Rh (with 0.44 of a layer, against the measured 0.5), and the mean absolute error was 0.18 eV (20% of the mean size) in rev-vdW-DF2, 0.33 (37%) in r²SCAN+rVV10, 0.18 (21%) in optB88-vdW and 0.27 (30%) in RPBE. These are too few for a pass.", "A lower arrangement may exist. A fragment that is no step's reactant has seldom had such a start.", "Of 161 random states and tops on covered faces, a search twice as long from another seed found one lower by over 0.1 eV for 29 (18%), by 1.12 eV at most, and only a higher one for 25. It found one for 1 of the 2 that had none.", "In 14 random cases with no spin in the narrower cells, VASP's r²SCAN+rVV10 gave the saddles' heights over their two ends within 0.008 eV of this program's on average (1.0% of their mean size), and 0.04 eV at worst."], "search": "The learned potential PET-MAD relaxed 32 starts. Another learned potential relaxed the lowest again, with more starts. DFT relaxed 3 of the proposed structures.", "reaction": "0.5 H2(g) → H*", "its_energy_eV": {"covered": {"rev-vdW-DF2": -0.42, "r²SCAN+rVV10": -0.49, "optB88-vdW": -0.47, "RPBE": -0.36, "range": "0.13 eV, 30% of their mean size (0.07 eV without RPBE)", "signs": "agree"}, "clean": {"rev-vdW-DF2": -0.22, "r²SCAN+rVV10": -0.29, "optB88-vdW": -0.19, "RPBE": -0.12}}, "rise_from_the_clean_face_eV": {"rev-vdW-DF2": -0.2, "r²SCAN+rVV10": -0.21, "optB88-vdW": -0.28, "RPBE": -0.24, "range": "0.08 eV, 34% of their mean size (0.08 eV without RPBE)", "signs": "agree"}, "in_rev-vdW-DF2": {"bonded": "H to 1 Si", "bonded_on_the_clean_face": "H to 1 Co and 1 Si", "bonds_to_the_slab_Å": {"H1–Si(l)": [1.5]}, "bader_charge_e": -0.62, "work_function_eV": {"the_layer_alone": 4.58, "with_it": 4.56}, "wavenumbers_cm-1": "441 595 2037", "structure_Å": "H1 0.00 0.00 4.37; Si(l) -0.26 -0.40 2.94"}, "notes_on_the_results": {"doubts": ["H* moves an atom of the slab or the layer by 1.09 Å, so it doesn't simply lie on the face as that was cut."]}, "run_times": ["a search for a fragment's layers with the learned potential PET-MAD (120 atoms): 4,148 s on 16 vCPUs (AMD EPYC).", "anneals by molecular dynamics, and relaxations with a learned potential, and not DFT (114 atoms): 152 s on one shared H100.", "relaxations with a learned potential, and not DFT, 2 runs (114 to 115 atoms): 2 to 6 s each on one shared H100.", "rev-vdW-DF2 relaxation of a slab in our DFT code, 8 runs (114 to 115 atoms): 87 to 194 s each on 16 vCPUs (AMD EPYC).", "rev-vdW-DF2 single point on a slab in our DFT code, with a search for lower electronic states, 4 runs (114 to 115 atoms): 40 to 974 s each on 16 vCPUs (AMD EPYC, Intel Xeon).", "a search for a fragment's poses with the learned potential PET-MAD (115 atoms): 255 s on 16 vCPUs (Intel Xeon).", "r²SCAN+rVV10 single point on a slab in our DFT code, with a search for lower electronic states, 2 runs (114 to 115 atoms): 251 to 564 s each on 16 vCPUs (Intel Xeon).", "optB88-vdW single point on a slab in our DFT code, with a search for lower electronic states, 2 runs (114 to 115 atoms): 145 to 204 s each on 16 vCPUs (Intel Xeon).", "RPBE single point on a slab in our DFT code, with a search for lower electronic states, 2 runs (114 to 115 atoms): 100 to 122 s each on 16 vCPUs (Intel Xeon).", "rev-vdW-DF2 force constants of an adsorbate by finite differences in our DFT code (115 atoms): 94 s on 16 vCPUs (AMD EPYC)."]}